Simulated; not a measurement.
{"material": "amorphous SiO₂/largely crystalline HfO₂ with an oxide layer of 75% Mo and 25% Ba", "family": "dipole layers between amorphous silica and largely crystalline hafnia", "design": {"dopant": "Mo", "codopant": "Ba", "share": 25}, "added_cations_1e14_per_cm2": {"Ba": 1.81, "Mo": 5.44}, "method": "Learned potentials made this structure. NEP89 quenched the two films, and PET-MAD relaxed them, and then, with every mass set to 25 u, melted the middle of the stack at 5000 K, held it at 3200 K for 4.5 ps, cooled it to 1400 K in 9 ps and then to 100 K, and relaxed it. r²SCAN at 500 eV (PAW, Γ point, dipole correction) then relaxed it for up to 12 steps, towards 0.12 eV/Å. Atoms tagged 0 stayed where the potentials put them, and those tagged 2 moved as one body. The undoped stacks' and crystalline oxides' values were calculated beforehand in the DFT code, with the same PAW files. A threshold shift is the vacuum step of a blank, which is the same stack with a layer of HfO₂, less this stack's.", "check_against_measurements": "This method missed its check: for six elements, differences between mean shifts were 0.32 V off, where 0.25 was allowed and predicting no change gives 0.44. That supports a large change's direction, and not its size. The other quantities are unchecked. No measured shift was compared for Ba. No measured shift was compared for Mo.", "limits": "There is no silicon channel, gate metal or fixed charge, and the layer was put at the interface by hand. The potentials have no explicit long-range electrostatics. PET-MAD's energies favour large dipoles more than r²SCAN's do, so it probably exaggerates differences between layers. The slab's free faces can set its gap. The melt's height is fixed by an assumed volume for each oxide, which the added thickness mostly repeats.", "note": "This is one small glass. Its step scatters from glass to glass by 0.6 to 1.2 V, depending on the layer, so only the mean of many is a prediction. A state's shares are as the DFT code divides it among the atoms, and another division would give other shares.", "zero_of_the_shifts": "The blank only adds HfO₂ to HfO₂, which should shift nothing, yet its vacuum step lies 0.26 ± 0.05 V from that of the stack with no layer, for an unknown cause. So the zero of these shifts is unsure by about that much, and those from the blank were mostly more negative than the measured ones.", "threshold_shift_of_all_cells_V": {"mean": -0.727, "standard_error": 0.089, "cells": 125, "mean_from_the_stack_with_no_layer": -0.458}, "r2SCAN": {"vacuum_step_hafnia_less_silica_eV": -0.9, "slab_gap_eV": 1.472, "highest_filled_state_shares": {"Si": 0.02, "O": 0.95, "Hf": 0.03, "Mo": 0.0, "Ba": 0.0}, "lowest_empty_state_shares": {"Si": 0.03, "O": 0.37, "Hf": 0.0, "Mo": 0.6, "Ba": 0.0}, "threshold_shift_V": -1.182, "largest_force_left_eV_per_angstrom": 0.104, "dopants": {"Ba": {"effective_coordination_number": 6.14, "oxygen_bond_angstrom": 2.767, "share_of_its_oxygens_on_Si": 0.08, "share_of_its_oxygens_on_Hf": 0.42}, "Mo": {"effective_coordination_number": 3.93, "oxygen_bond_angstrom": 1.786, "share_of_its_oxygens_on_Si": 0.31, "share_of_its_oxygens_on_Hf": 0.23}}, "Si_O_Si_bridges": 41, "oxygens_on_one_Si": 14, "O_O_bonds": 0}, "structure_from_the_learned_potentials": {"cell_angstrom": [10.5, 10.5, 30.0], "elements": "Si Si Si O O Si O Si O O O O O Si O Si O Si O O O Si O O Si O O O O O Si Si Si O Si Si O Si O O O O Si O Si O O O O O Si Si O O O Si Si O O O Si O O Si O O O O O O O O Hf O O O Hf O O O O O O O O O O O Hf Hf O O O O Hf O Hf Hf Hf Hf Hf O O O O Hf O Hf O Hf Hf O O O O Hf O O Hf O Hf Hf Hf O O Hf Hf O Hf Hf O O O O Hf O O O O O O O O O Mo O Mo O O O O O Mo Mo O O O O O Ba O Mo O O O Ba Mo O O O O O", "tags": "1000001001111010101000100000111111001100000110100011111111101111011010001222122122122221111112211121212112121222112111222112211122122121112212211111111111111111111111111111", "positions_angstrom": [[3.536, 6.771, 11.707], [4.351, 6.326, 8.668], [2.448, 8.462, 7.819], [2.838, 4.144, 5.979], [7.627, 9.33, 5.121], [5.653, 1.527, 7.568], [5.074, 0.791, 8.889], [7.677, 0.293, 5.816], [6.146, 0.677, 6.249], [2.986, 9.798, 13.498], [9.35, 7.167, 12.151], [3.944, 6.299, 10.238], [3.546, 9.943, 10.743], [7.079, 5.138, 5.922], [9.71, 10.46, 11.78], [1.261, 4.443, 6.229], [1.339, 3.605, 10.411], [0.442, 7.311, 6.17], [7.589, 9.408, 10.654], [1.574, 8.473, 6.436], [0.241, 3.421, 5.428], [9.214, 2.897, 5.744], [8.23, 4.846, 11.732], [8.537, 1.519, 5.085], [8.112, 7.9, 5.751], [5.745, 7.101, 8.51], [7.882, 7.853, 7.372], [10.353, 6.924, 7.621], [4.58, 8.134, 12.212], [9.617, 2.62, 11.986], [0.157, 7.434, 9.144], [9.113, 9.999, 10.355], [8.179, 6.387, 11.34], [9.36, 3.783, 9.667], [7.291, 6.694, 8.361], [4.309, 4.074, 6.658], [8.952, 7.188, 15.087], [0.024, 10.296, 17.323], [3.362, 9.729, 8.167], [4.557, 2.524, 6.97], [8.149, 4.062, 5.36], [8.451, 0.153, 7.234], [8.473, 1.536, 8.102], [9.755, 8.686, 9.688], [3.614, 0.299, 9.381], [7.405, 5.312, 7.513], [1.551, 8.246, 9.129], [3.285, 7.091, 7.733], [7.002, 2.208, 8.172], [9.685, 7.836, 5.317], [6.547, 1.612, 12.343], [8.574, 3.416, 11.066], [8.154, 6.55, 9.709], [6.046, 6.878, 15.363], [10.237, 1.212, 14.125], [9.399, 1.235, 12.796], [3.201, 9.167, 12.084], [9.032, 0.891, 9.502], [0.379, 9.027, 13.989], [4.376, 4.826, 8.092], [2.279, 2.439, 11.093], [2.288, 7.835, 11.776], [2.681, 1.57, 9.718], [0.383, 4.416, 9.399], [0.984, 4.418, 7.849], [1.794, 1.528, 12.314], [3.861, 4.077, 14.876], [9.368, 2.627, 7.342], [5.427, 2.302, 13.276], [7.318, 6.586, 5.187], [1.026, 5.926, 5.591], [5.529, 4.662, 5.732], [4.294, 8.247, 19.436], [3.825, 6.467, 23.092], [6.312, 1.22, 24.852], [3.825, 9.966, 23.094], [1.006, 3.018, 20.768], [6.355, 6.467, 22.895], [1.108, 6.463, 22.916], [5.122, 4.721, 21.267], [6.311, 4.718, 24.849], [3.513, 1.213, 24.912], [10.367, 1.181, 21.235], [8.752, 8.214, 24.915], [1.067, 4.713, 24.872], [6.312, 8.223, 24.845], [9.082, 2.96, 23.1], [2.666, 1.929, 18.101], [6.494, 2.971, 20.74], [4.058, 4.904, 19.322], [5.225, 8.294, 21.245], [0.012, 4.722, 21.369], [2.75, 1.816, 15.208], [6.354, 9.974, 22.891], [2.364, 6.464, 24.495], [7.481, 3.146, 15.964], [1.105, 6.293, 20.65], [6.662, 6.272, 20.867], [10.199, 1.212, 23.395], [9.169, 8.055, 19.096], [7.605, 9.965, 24.48], [7.632, 4.613, 20.524], [1.109, 9.965, 22.914], [4.719, 8.084, 17.416], [8.353, 9.912, 19.47], [2.364, 2.962, 24.495], [10.328, 6.38, 19.168], [10.196, 4.711, 23.398], [7.782, 7.924, 20.736], [7.605, 6.464, 24.482], [2.364, 9.964, 24.496], [9.081, 9.962, 23.098], [4.875, 2.955, 19.403], [1.191, 10.414, 16.237], [6.356, 2.963, 22.892], [1.228, 10.165, 20.76], [0.453, 0.041, 18.966], [5.387, 6.459, 19.354], [7.604, 2.961, 24.481], [3.512, 8.214, 24.911], [4.943, 4.716, 23.376], [9.117, 1.323, 19.304], [3.975, 1.072, 19.606], [1.109, 2.958, 22.913], [3.827, 2.965, 23.096], [1.534, 0.474, 14.306], [6.781, 9.943, 20.785], [5.158, 1.169, 21.268], [4.942, 8.218, 23.374], [4.944, 1.216, 23.375], [2.842, 6.836, 19.676], [1.068, 8.215, 24.872], [8.751, 4.711, 24.913], [2.918, 9.692, 19.762], [10.198, 8.214, 23.397], [6.94, 9.355, 16.228], [2.411, 1.449, 20.816], [0.9, 6.303, 14.325], [1.068, 1.216, 24.872], [8.754, 1.21, 24.914], [10.297, 2.97, 19.229], [9.082, 6.464, 23.103], [3.511, 4.716, 24.91], [7.739, 7.154, 17.939], [6.346, 3.032, 17.247], [7.329, 9.026, 13.446], [2.736, 2.934, 16.625], [3.341, 4.581, 17.452], [9.992, 8.769, 17.45], [7.149, 2.554, 11.12], [5.812, 4.87, 12.98], [5.966, 4.69, 17.622], [6.446, 7.834, 16.744], [4.456, 3.91, 13.194], [0.291, 8.28, 20.989], [9.379, 0.943, 17.329], [3.599, 3.309, 11.619], [5.439, 10.076, 19.26], [3.402, 5.694, 12.841], [3.305, 6.579, 15.442], [1.136, 3.544, 16.437], [10.149, 7.433, 13.887], [2.328, 4.461, 20.287], [0.317, 5.996, 9.91], [5.795, 0.193, 11.928], [9.402, 4.642, 17.369], [6.478, 8.921, 12.034], [4.898, 2.139, 16.774], [7.826, 1.17, 13.202], [7.682, 1.325, 20.936], [6.751, 7.087, 11.699], [7.411, 2.469, 18.713]]}, "structure_after_r2SCAN": {"cell_angstrom": [10.5, 10.5, 30.0], "elements": "Si Si Si O O Si O Si O O O O O Si O Si O Si O O O Si O O Si O O O O O Si Si Si O Si Si O Si O O O O Si O Si O O O O O Si Si O O O Si Si O O O Si O O Si O O O O O O O O Hf O O O Hf O O O O O O O O O O O Hf Hf O O O O Hf O Hf Hf Hf Hf Hf O O O O Hf O Hf O Hf Hf O O O O Hf O O Hf O Hf Hf Hf O O Hf Hf O Hf Hf O O O O Hf O O O O O O O O O Mo O Mo O O O O O Mo Mo O O O O O Ba O Mo O O O Ba Mo O O O O O", "tags": "1000001001111010101000100000111111001100000110100011111111101111011010001222122122122221111112211121212112121222112111222112211122122121112212211111111111111111111111111111", "positions_angstrom": [[3.461, 6.846, 11.656], [4.351, 6.326, 8.668], [2.448, 8.462, 7.819], [2.838, 4.144, 5.979], [7.627, 9.33, 5.121], [5.653, 1.527, 7.568], [5.101, 0.777, 8.882], [7.677, 0.293, 5.816], [6.146, 0.677, 6.249], [3.071, 9.864, 13.488], [9.402, 7.186, 12.139], [3.898, 6.341, 10.212], [3.602, 10.033, 10.737], [7.079, 5.138, 5.922], [9.614, 10.476, 11.78], [1.261, 4.443, 6.229], [1.309, 3.622, 10.347], [0.442, 7.311, 6.17], [7.507, 9.488, 10.512], [1.574, 8.473, 6.436], [0.241, 3.421, 5.428], [9.214, 2.897, 5.744], [8.25, 4.888, 11.749], [8.537, 1.519, 5.085], [8.112, 7.9, 5.751], [5.745, 7.101, 8.51], [7.882, 7.853, 7.372], [10.353, 6.924, 7.621], [4.562, 8.154, 12.171], [9.637, 2.648, 11.93], [0.141, 7.459, 9.141], [9.071, 10.026, 10.334], [8.206, 6.427, 11.343], [9.326, 3.844, 9.638], [7.291, 6.694, 8.361], [4.309, 4.074, 6.658], [8.862, 7.472, 15.032], [0.165, 10.783, 16.993], [3.362, 9.729, 8.167], [4.557, 2.524, 6.97], [8.149, 4.062, 5.36], [8.451, 0.153, 7.234], [8.473, 1.536, 8.102], [9.736, 8.702, 9.701], [3.626, 0.32, 9.339], [7.405, 5.312, 7.513], [1.532, 8.272, 9.116], [3.285, 7.091, 7.733], [7.002, 2.208, 8.172], [9.685, 7.836, 5.317], [6.582, 1.712, 12.38], [8.578, 3.466, 11.054], [8.163, 6.562, 9.705], [6.056, 7.364, 14.941], [10.346, 1.286, 14.042], [9.411, 1.285, 12.783], [3.232, 9.239, 12.06], [9.069, 0.921, 9.486], [0.432, 9.131, 13.924], [4.376, 4.826, 8.092], [2.259, 2.449, 10.938], [2.254, 7.96, 11.73], [2.681, 1.601, 9.57], [0.349, 4.456, 9.37], [0.984, 4.418, 7.849], [1.766, 1.47, 12.09], [4.126, 4.506, 14.73], [9.368, 2.627, 7.342], [5.489, 2.506, 13.252], [7.318, 6.586, 5.187], [1.026, 5.926, 5.591], [5.529, 4.662, 5.732], [4.413, 8.762, 19.057], [3.951, 7.011, 22.715], [6.438, 1.765, 24.474], [3.951, 10.511, 22.716], [1.111, 3.571, 20.397], [6.481, 7.012, 22.517], [1.234, 7.007, 22.538], [5.232, 5.249, 20.89], [6.438, 5.263, 24.471], [3.639, 1.758, 24.535], [10.485, 1.736, 20.854], [8.878, 8.759, 24.537], [1.193, 5.258, 24.494], [6.438, 8.768, 24.467], [9.208, 3.504, 22.723], [2.986, 2.266, 17.579], [6.624, 3.52, 20.365], [4.168, 5.409, 18.982], [5.346, 8.818, 20.865], [0.119, 5.274, 20.98], [2.986, 2.266, 14.654], [6.48, 10.518, 22.513], [2.49, 7.009, 24.118], [7.758, 3.866, 15.578], [1.215, 6.844, 20.269], [6.77, 6.826, 20.496], [10.326, 1.756, 23.017], [9.273, 8.587, 18.726], [7.731, 10.51, 24.102], [7.748, 5.166, 20.218], [1.235, 10.51, 22.537], [4.859, 8.566, 17.036], [8.474, 10.457, 19.083], [2.49, 3.507, 24.117], [10.468, 6.93, 18.766], [10.323, 5.256, 23.02], [7.907, 8.47, 20.377], [7.731, 7.009, 24.104], [2.49, 10.509, 24.118], [9.208, 10.507, 22.721], [5.018, 3.477, 19.02], [1.459, 10.846, 16.045], [6.483, 3.508, 22.515], [1.357, 10.711, 20.401], [0.554, 0.527, 18.624], [5.477, 6.975, 18.998], [7.731, 3.506, 24.104], [3.638, 8.759, 24.534], [5.069, 5.261, 22.998], [9.254, 1.876, 18.908], [4.122, 1.578, 19.242], [1.235, 3.503, 22.535], [3.954, 3.51, 22.719], [1.739, 0.783, 14.114], [6.913, 10.483, 20.401], [5.3, 1.702, 20.896], [5.068, 8.762, 22.996], [5.071, 1.761, 22.997], [2.942, 7.365, 19.26], [1.194, 8.76, 24.495], [8.877, 5.256, 24.535], [3.058, 10.21, 19.463], [10.324, 8.759, 23.02], [7.04, 9.811, 15.804], [2.522, 2.014, 20.373], [0.786, 6.432, 14.493], [1.195, 1.76, 24.494], [8.881, 1.755, 24.536], [10.483, 3.486, 18.804], [9.208, 7.008, 22.725], [3.637, 5.26, 24.532], [7.802, 7.708, 17.625], [6.588, 3.676, 16.831], [7.549, 9.177, 13.241], [3.011, 3.357, 16.174], [3.429, 4.999, 17.134], [10.094, 9.27, 17.057], [7.169, 2.588, 11.103], [5.672, 4.984, 12.397], [6.078, 5.293, 17.207], [6.563, 8.29, 16.33], [4.437, 4.04, 13.007], [0.406, 8.817, 20.63], [9.549, 1.454, 16.939], [3.548, 3.292, 11.536], [5.572, 10.584, 18.876], [3.222, 5.738, 12.736], [3.385, 7.014, 15.245], [1.377, 3.852, 15.99], [10.132, 7.594, 13.876], [2.438, 5.009, 19.929], [0.32, 6.024, 9.905], [5.83, 0.291, 11.986], [9.795, 5.202, 16.827], [6.499, 9.01, 11.98], [5.206, 2.717, 16.312], [7.856, 1.31, 13.262], [7.806, 1.876, 20.524], [6.811, 7.187, 11.687], [7.594, 3.091, 18.317]]}, "run_times": ["melt and quench of 2 cells with the learned potential PET-MAD, 64 runs (172 atoms): 2,215 to 5,011 s each on 4 vCPUs (AMD EPYC, Intel Xeon).", "r²SCAN relaxation, 128 runs (172 atoms): 112 to 2,247 s each on 16 vCPUs (AMD EPYC, Intel Xeon).", "HSE06 single point, 4 runs (172 atoms): 556 to 752 s each on 16 vCPUs (AMD EPYC, Intel Xeon)."]}